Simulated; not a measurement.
{"formula": "Ag3NbTe2S2", "space_group": "Cmm2", "property": "Raman spectrum", "method": {"name": "harmonic modes at Γ, from force constants by displacements in r²SCAN+rVV10, and Born charges and Raman tensors by perturbation theory in r²SCAN, with Placzek's formula for a powder's areas at 532 nm and 300 K, off resonance", "program": "The DFT code, with our own scripts for the modes, their symmetries and their areas", "known_error": "In our tests on 40 insulators, half of 110 measured Raman lines were met within 1.4%, and nine in ten within 7%; the line of largest area was the one that is measured strongest in 8 of 10 crystals (whose spectra we took from memory), and no efficiency was set against a measured one."}, "notes": ["Strongest means of largest area. Widths aren't calculated, and a narrow line may stand taller.", "Only a few kinds of bond are examined in naming a mode's motion, so it may also stretch others.", "Stability away from Γ wasn't calculated.", "The values leave out spin–orbit coupling.", "The remaining notes are on the crystal's structure and ground state.", "r²SCAN+rVV10 puts Cu's and Ag's filled d levels too high, so such a compound's gap is typically 0.6 to 1.1 eV too narrow, and can close."], "caution": "Some of these results are doubtful; see the notes after them.", "structure": {"cell": {"a": 8.4, "b": 9.036, "c": 6.126}, "sites": [["Ag", "2a", 0, 0, 0], ["Ag", "4c", 0.25, 0.25, 0.4954], ["Nb", "2a", 0, 0, 0.4981], ["Te", "4d", 0.267, 0, 0.7504], ["S", "4e", 0, 0.2091, 0.2779]], "relaxed_in": "r²SCAN+rVV10", "starting_structure": "a calculated one from the Open Quantum Materials Database"}, "values": {"lines_allowed_by_symmetry": 21, "strongest_line_cm-1": 205, "strongest_line_percent_of_area": 24, "strongest_line_efficiency_1e-9_per_cm_per_sr": 1800, "total_efficiency_1e-9_per_cm_per_sr": 7300, "lines": [{"frequency_cm-1": 36, "symmetry": "B1", "area_percent_of_strongest": null, "kinetic_energy_and_motion": "Ag 61%, Te 35%"}, {"frequency_cm-1": 40, "symmetry": "A2", "area_percent_of_strongest": null, "kinetic_energy_and_motion": "Ag 70%, Te 25%"}, {"frequency_cm-1": 41, "symmetry": "B2", "area_percent_of_strongest": null, "kinetic_energy_and_motion": "Ag 84%"}, {"frequency_cm-1": 95, "symmetry": "B1", "area_percent_of_strongest": "<1", "kinetic_energy_and_motion": "Ag 76%, Te 21%"}, {"frequency_cm-1": 101, "symmetry": "A1", "area_percent_of_strongest": 28, "kinetic_energy_and_motion": "Ag 81%, Te 18%"}, {"frequency_cm-1": 101, "symmetry": "B2", "area_percent_of_strongest": 13, "kinetic_energy_and_motion": "Ag 85%"}, {"frequency_cm-1": 116, "symmetry": "A1", "area_percent_of_strongest": 68, "kinetic_energy_and_motion": "Te 39%, Ag 34%, Nb 22%"}, {"frequency_cm-1": 116, "symmetry": "B1", "area_percent_of_strongest": 24, "kinetic_energy_and_motion": "Ag 50%, Te 33%, Nb 17%"}, {"frequency_cm-1": 125, "symmetry": "B2", "area_percent_of_strongest": 8, "kinetic_energy_and_motion": "Ag 43%, Nb 35%, S 22%"}, {"frequency_cm-1": 136, "symmetry": "A2", "area_percent_of_strongest": 26, "kinetic_energy_and_motion": "Te 74%, Ag 26%"}, {"frequency_cm-1": 145, "symmetry": "A1", "area_percent_of_strongest": 50, "kinetic_energy_and_motion": "Te 67%, Ag 30%"}, {"frequency_cm-1": 146, "symmetry": "B2", "area_percent_of_strongest": 1, "kinetic_energy_and_motion": "Te 56%, Ag 32%"}, {"frequency_cm-1": 150, "symmetry": "B1", "area_percent_of_strongest": "<1", "kinetic_energy_and_motion": "Te 50%, Ag 50%"}, {"frequency_cm-1": 205, "symmetry": "A1", "area_percent_of_strongest": 100, "kinetic_energy_and_motion": "Te 41%, Nb 38%"}, {"frequency_cm-1": 225, "symmetry": "B1", "area_percent_of_strongest": 3, "kinetic_energy_and_motion": "Nb 38%, S 25%, Te 23%"}, {"frequency_cm-1": 234, "symmetry": "B2", "area_percent_of_strongest": "<1", "kinetic_energy_and_motion": "S 88%"}, {"frequency_cm-1": 249, "symmetry": "A2", "area_percent_of_strongest": 30, "kinetic_energy_and_motion": "S 96%"}, {"frequency_cm-1": 264, "symmetry": "B1", "area_percent_of_strongest": 1, "kinetic_energy_and_motion": "S 60%, Nb 31%"}, {"frequency_cm-1": 269, "symmetry": "A1", "area_percent_of_strongest": 26, "kinetic_energy_and_motion": "S 90%"}, {"frequency_cm-1": 390, "symmetry": "B2", "area_percent_of_strongest": 9, "kinetic_energy_and_motion": "S 66%, Nb 33%; stretches Nb–S"}, {"frequency_cm-1": 390, "symmetry": "A1", "area_percent_of_strongest": 27, "kinetic_energy_and_motion": "S 80%, Nb 19%; stretches Nb–S"}], "optical_modes_by_where_symmetry_allows_them": {"Raman": "3A2", "Raman and infrared": "6A1 + 6B1 + 6B2"}, "mean_electronic_permittivity": 6.12}, "ground_state": {"method": "r²SCAN+rVV10", "program": "dft", "energy_above_hull_meV_per_atom": 137, "magnetic_order": "none"}, "notes_on_the_results": {"notes": ["Its lines under 50 cm⁻¹ aren't counted among the strongest, in the shares or in the efficiencies. They lie close to the laser's own line, and their areas go nearly as the inverse square of an unsure frequency. As calculated, and in percent of the strongest line above 50 cm⁻¹, those areas are under 1 at 36, 14 at 40 and under 1 at 41 cm⁻¹.", "The line at 116 cm⁻¹ is 68% as strong as the strongest, so the calculation's error could make them change places.", "In the vibration at 205 cm⁻¹, with the largest move of an atom taken as 0.1 Å, the first-order changes of length include −0.03 to +0.05 Å for Ag–S (2.51 to 2.54 Å long, and changing most at 2.54), −0.04 to −0.03 Å for Ag–Te (2.71 to 2.75 Å long) and −0.12 Å for Nb–Te (2.72 Å long).", "For the three strongest lines above 50 cm⁻¹, the sites with at least 15% of the kinetic energy are: Te (41%) and Nb (38%) in the A1 line at 205 cm⁻¹; Te (39%), Ag2 (31%) and Nb (22%) in the A1 line at 116 cm⁻¹; Te (67%) and Ag1 (27%) in the A1 line at 145 cm⁻¹. An element's sites are numbered in the structure's order.", "With a least direct gap of only 1.67 eV in r²SCAN+rVV10, the Raman strengths are rough, and in our test a gap of 1.2 eV gave ZnO the wrong strongest line. They grow fast as a gap narrows, so any error in the gap shows in them, and a laser of 2.33 eV that is near the real gap, or above it, gives other strengths, by resonance.", "Polar modes are given at their transverse frequencies, with only the Raman area that is scattered within about 15 cm⁻¹ of those. Their longitudinal and oblique waves scatter at other frequencies, up to 399 cm⁻¹, and are left out of the lines, the total and the shares."]}, "run_times": {"this_property": ["r²SCAN+rVV10 finite-difference Γ-point phonons with their ground state (8 atoms, 105 k-points): 1.8 min on 16 vCPUs (Intel Xeon).", "r²SCAN DFPT permittivity and Born charges with their ground state (8 atoms, 105 k-points, further k-points of its own for the field's response): 25 s on 16 vCPUs (AMD EPYC).", "r²SCAN DFPT Raman tensors and χ⁽²⁾ with their ground state (8 atoms, 4×4×4 k-mesh, 7×7×7 k-mesh for the density and further k-points of its own for the field's response): 5.6 min on 16 vCPUs (Intel Xeon).", "Together these used 2.1 vCPU-hours."]}}